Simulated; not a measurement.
{"formula": "LuNbO4", "space_group": "P2/c", "property": "infrared spectrum", "method": {"name": "r²SCAN, from the harmonic vibrations at Γ and the Born charges", "program": "dft", "known_error": "In our tests of r²SCAN on 200 measured infrared and Raman lines of 41 crystals, half of the frequencies were within 1.6% and nine in ten within 7%, soft ones worst, but no intensity was compared with a measurement."}, "notes": ["By symmetry, the optical modes are 8Ag + 10Bg, seen in Raman spectra alone; and 7Au + 8Bu, seen in infrared spectra alone.", "Only a few kinds of bond are examined in naming a mode's motion, so it may also stretch others.", "The lines are at their harmonic, transverse frequencies. Stability away from Γ wasn't calculated. Intensities are areas, averaged over directions and for a mole of the formula as it's written. A relative one has the largest as 100, and is null where symmetry forbids the line. Brackets give the direction of the field that is absorbed. Only the main shares of the kinetic energy are given.", "The remaining notes are on the crystal's structure and ground state.", "In a wide-gap oxide of Ti, V, Nb, Ta, Mo or W, the gap in r²SCAN is typically 0 to 15% below the measured edge of absorption, by our tests."], "structure": {"cell": {"a": 5.051, "b": 5.358, "c": 5.246, "beta": 95.29}, "sites": [["Lu", "2e", 0, 0.2409, 0.25], ["Nb", "2f", 0.5, 0.7088, 0.25], ["O", "4g", 0.2503, 0.0744, 0.5891], ["O", "4g", 0.2605, 0.4403, 0.9799]], "relaxed_in": "r²SCAN", "starting_structure": "a calculated one from the Materials Project"}, "values": {"infrared_active_lines": 15, "strongest_line_cm-1": 660, "its_intensity_km_per_mol": 1415, "total_intensity_km_per_mol": 6410, "highest_polar_longitudinal_frequency_cm-1": 842, "lines": [{"frequency_cm-1": 112, "symmetry": "Bg", "relative_intensity": null, "raman_active": true, "kinetic_energy": "Lu 94%"}, {"frequency_cm-1": 113, "symmetry": "Ag", "relative_intensity": null, "raman_active": true, "kinetic_energy": "Lu 69%, Nb 21%"}, {"frequency_cm-1": 123, "symmetry": "Bg", "relative_intensity": null, "raman_active": true, "kinetic_energy": "Lu 90%"}, {"frequency_cm-1": 149, "symmetry": "Au (∥ b)", "relative_intensity": 2, "raman_active": false, "kinetic_energy": "Nb 45%, Lu 43%"}, {"frequency_cm-1": 157, "symmetry": "Bu (⊥ b)", "relative_intensity": 12, "raman_active": false, "kinetic_energy": "O 44%, Lu 36%, Nb 20%"}, {"frequency_cm-1": 169, "symmetry": "Bu (⊥ b)", "relative_intensity": 4, "raman_active": false, "kinetic_energy": "Nb 41%, O 38%, Lu 21%"}, {"frequency_cm-1": 171, "symmetry": "Bg", "relative_intensity": null, "raman_active": true, "kinetic_energy": "Nb 59%, O 35%"}, {"frequency_cm-1": 173, "symmetry": "Ag", "relative_intensity": null, "raman_active": true, "kinetic_energy": "O 58%, Lu 26%, Nb 16%"}, {"frequency_cm-1": 182, "symmetry": "Bu (⊥ b)", "relative_intensity": 33, "raman_active": false, "kinetic_energy": "O 77%, Lu 22%"}, {"frequency_cm-1": 208, "symmetry": "Bg", "relative_intensity": null, "raman_active": true, "kinetic_energy": "Nb 59%, O 40%"}, {"frequency_cm-1": 231, "symmetry": "Ag", "relative_intensity": null, "raman_active": true, "kinetic_energy": "O 87%"}, {"frequency_cm-1": 234, "symmetry": "Au (∥ b)", "relative_intensity": 23, "raman_active": false, "kinetic_energy": "O 94%"}, {"frequency_cm-1": 260, "symmetry": "Bu (⊥ b)", "relative_intensity": 4, "raman_active": false, "kinetic_energy": "O 74%"}, {"frequency_cm-1": 286, "symmetry": "Bu (⊥ b)", "relative_intensity": 32, "raman_active": false, "kinetic_energy": "O 77%, Nb 22%"}, {"frequency_cm-1": 308, "symmetry": "Ag", "relative_intensity": null, "raman_active": true, "kinetic_energy": "O 60%, Nb 37%"}, {"frequency_cm-1": 315, "symmetry": "Au (∥ b)", "relative_intensity": 2, "raman_active": false, "kinetic_energy": "O 97%"}, {"frequency_cm-1": 324, "symmetry": "Bg", "relative_intensity": null, "raman_active": true, "kinetic_energy": "Nb 46%, O 45%"}, {"frequency_cm-1": 377, "symmetry": "Bg", "relative_intensity": null, "raman_active": true, "kinetic_energy": "O 99%"}, {"frequency_cm-1": 397, "symmetry": "Au (∥ b)", "relative_intensity": 50, "raman_active": false, "kinetic_energy": "O 87%"}, {"frequency_cm-1": 402, "symmetry": "Ag", "relative_intensity": null, "raman_active": true, "kinetic_energy": "O 99%"}, {"frequency_cm-1": 412, "symmetry": "Bu (⊥ b)", "relative_intensity": 47, "raman_active": false, "kinetic_energy": "O 89%"}, {"frequency_cm-1": 429, "symmetry": "Bg", "relative_intensity": null, "raman_active": true, "kinetic_energy": "O 98%"}, {"frequency_cm-1": 486, "symmetry": "Ag", "relative_intensity": null, "raman_active": true, "kinetic_energy": "O 99%"}, {"frequency_cm-1": 489, "symmetry": "Bg", "relative_intensity": null, "raman_active": true, "kinetic_energy": "O 98%"}, {"frequency_cm-1": 546, "symmetry": "Au (∥ b)", "relative_intensity": 7, "raman_active": false, "kinetic_energy": "O 97%"}, {"frequency_cm-1": 556, "symmetry": "Bu (⊥ b)", "relative_intensity": 78, "raman_active": false, "kinetic_energy": "O 82%, Nb 18%", "motion": "stretches Nb–O"}, {"frequency_cm-1": 607, "symmetry": "Au (∥ b)", "relative_intensity": 50, "raman_active": false, "kinetic_energy": "O 94%", "motion": "stretches Nb–O"}, {"frequency_cm-1": 660, "symmetry": "Bu (⊥ b)", "relative_intensity": 100, "raman_active": false, "kinetic_energy": "O 80%, Nb 19%", "motion": "stretches Nb–O"}, {"frequency_cm-1": 662, "symmetry": "Bg", "relative_intensity": null, "raman_active": true, "kinetic_energy": "O 95%", "motion": "stretches Nb–O"}, {"frequency_cm-1": 671, "symmetry": "Ag", "relative_intensity": null, "raman_active": true, "kinetic_energy": "O 92%", "motion": "stretches Nb–O"}, {"frequency_cm-1": 704, "symmetry": "Bg", "relative_intensity": null, "raman_active": true, "kinetic_energy": "O 87%", "motion": "stretches Nb–O"}, {"frequency_cm-1": 782, "symmetry": "Au (∥ b)", "relative_intensity": 9, "raman_active": false, "kinetic_energy": "O 99%", "motion": "stretches Nb–O"}, {"frequency_cm-1": 807, "symmetry": "Ag", "relative_intensity": null, "raman_active": true, "kinetic_energy": "O 94%", "motion": "stretches Nb–O"}]}, "ground_state": {"method": "r²SCAN", "program": "dft", "energy_above_hull_meV_per_atom": 0, "magnetic_order": "none"}, "notes_on_the_results": {"notes": ["The Born charges, as means over directions and each element's atoms, are 4.19 for Lu, 5.61 for Nb and −2.45 for O. A line's dipole needn't follow from the mean Born charges, since their principal values run from −4.11 to −1.29 for O."]}, "run_times": {"this_property": ["r²SCAN DFPT Γ-point phonons, permittivity and Born charges with their ground state (12 atoms, 72 k-points, further k-points of its own for the field's response): 25 s on 16 vCPUs (AMD EPYC)."]}}